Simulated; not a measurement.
{"formula": "Sr6PdP", "space_group": "C2/m", "property": "magnetic moments under pressure", "method": {"name": "r²SCAN+rVV10, from cells of slightly less and more volume with the shape and atoms relaxed, at 0 K", "program": "our DFT code", "known_error": "In our tests of r²SCAN on three strongly magnetic metals, the net moment's fall with pressure was within 12% of the measured one in two of them, but three times too small in YFe₂, and in 29 crystals whose d ln m/d ln V was 1 or more, another meta-GGA found no magnetic order in half, and typically differed by a factor of two in the rest."}, "notes": ["Its molecules, chains or layers are only weakly bound to one another, so the modulus, and any slope per GPa, is rough.", "The remaining notes are on the crystal's structure and ground state.", "r²SCAN+rVV10 can give a metal moments that are too large, or that the real one lacks, and can choose the wrong order."], "caution": "Some of these results are doubtful; see the notes after them.", "values": {"log_moment_slope_with_log_volume": null, "hydrostatic_bulk_modulus_GPa": 16.6}, "structure": {"cell": {"a": 7.542, "b": 13.03, "c": 7.502, "beta": 108.66}, "sites": [["Sr", "4i", 0.2497, 0, 0.7427], ["Sr", "8j", 0.2469, 0.3423, 0.7509], ["Pd", "2a", 0, 0, 0], ["P", "2d", 0, 0.5, 0.5]], "relaxed_in": "r²SCAN+rVV10", "starting_structure": "a calculated one from the Alexandria database"}, "ground_state": {"method": "r²SCAN+rVV10", "program": "our DFT code", "energy_above_hull_meV_per_atom": 76, "magnetic_order": "ferromagnetic", "kind_of_order_is_decided_in_this_method": false}, "repeats": [{"of": "a calculation under pressure", "report": ["Where the record gives no value, any figure that this repeat has for it isn't a value either.", "This is VASP's calculation of the response to pressure, in r²SCAN+rVV10, after the crystal was relaxed again.", "Under pressure: with 2% less and more volume (steps of 0.02 in ln V), and the shape and atoms relaxed, in the same magnetic order, the pressure changes by +0.35 and −0.31 GPa, which is a bulk modulus of 16.6 GPa.", "The integral of the spin density's size, which is 0.22 μB per atom, changes by +5.87% when squeezed and by −11.32% when stretched, so d ln m/d ln V is −4.30. The net moment changes by +0.090 and −0.212 μB per formula unit.", "To allow for noise, this repeat takes a kink 1.5 times as large as a first run would. It may leave a strained cell's shape less fully relaxed."], "run_times": {"this_calculation": ["The learned potential PET-OMat, finite-difference Hessian to precondition DFT's relaxation, 5 runs (8 atoms): 7 to 8 s each on 4 vCPUs, summing to 37 s."]}}], "notes_on_the_results": {"notes": ["With 2% less and more volume (steps of 0.02 in ln V), and the shape and atoms relaxed, in the same magnetic order, the pressure changes by +0.35 and −0.31 GPa, which is a bulk modulus of 16.6 GPa. Each 1% of volume changes a by 0.25%, b by 0.45% and c by 0.24%, and the angles too.", "The integral of the spin density's size, which is 0.21 μB per atom, changes by +6.19% when squeezed and by −11.28% when stretched. Those make no single slope, as where the spin state changes. The squeezed side alone gives a d ln m/d ln V of −3.09 and the stretched side −5.64, and neither counts as a result.", "Its elastic constants didn't settle whether the structure is mechanically stable, and these results are for it with its symmetry kept.", "The remaining notes are on the crystal's structure and ground state.", "The magnetic order is undecided, since no order with opposed spins was tried."]}, "run_times": {"this_property": ["Our DFT code, r²SCAN+rVV10 relaxation in a fixed cell, 9 runs (8 atoms, 288 k-points, spin-polarised): from 48 s (2 steps) to 2.2 min (3 steps) on 16 vCPUs (AMD EPYC), summing to 12 min."]}}